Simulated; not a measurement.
{"formula": "Pb3O4", "space_group": "P4_2/mbc", "property": "point defect", "of": {"defect": "F on O's site", "site": ["O", "8h", 0.0945, 0.6342, 0]}, "method": {"name": "r²SCAN supercell at one k-point, searched from several starting structures in PBEsol, corrected for its size, and set against HSE06's band edges", "program": "VASP 6.6.1, with our DFT code for the band edges and the permittivity, and pydefect 0.10.1 for the correction", "known_error": "Twenty donors' levels were 0.15 eV from measured ones on average, but the seven deeper than 0.1 eV were 0.4 off and the worst 1.4; formation energies were 0.5 eV off for Schottky and Frenkel pairs, nearly all in halides, and a like calculation of neutral oxygen vacancies was 0.8 eV off."}, "notes": ["Only the nearest neighbours are listed, so longer bonds may be left out.", "The remaining notes are on the crystal's structure and ground state.", "The gap in r²SCAN is typically 20 to 30% too narrow, by our tests."], "caution": "Some of these results are doubtful; see the notes after them.", "values": {"host_band_gap_eV": 2.09, "stable_charges": null, "transition_levels": [{"charges": "+1/0", "above_valence_band_eV": null, "below_conduction_band_eV": null}, {"charges": "0/-1", "above_valence_band_eV": null, "below_conduction_band_eV": null}], "formation_energy_with_fermi_level_at_valence_band_top_eV": {"+1": -0.65, "0": null, "-1": 2.83}, "formation_energy_with_fermi_level_in_mid_gap_eV": null, "growth_for_these_energies": {"chemical_potentials_from_elements_at_0_K_eV": {"F": -2.96, "O": -0.67}, "in_equilibrium_with": ["solid PbO from the Materials Project", "solid Pb₂OF₂ from the Materials Project"]}, "unpaired_electrons": {"+1": 0, "0": 1, "-1": 0}}, "structure": {"cell": {"a": 8.902, "c": 6.631}, "sites": [["Pb", "4d", 0, 0.5, 0.25], ["Pb", "8h", 0.1453, 0.1641, 0], ["O", "8g", 0.3289, 0.8289, 0.25], ["O", "8h", 0.0945, 0.6342, 0]], "relaxed_in": "r²SCAN", "starting_structure": "a measured one from the Crystallography Open Database"}, "ground_state": {"method": "r²SCAN", "program": "our DFT code", "energy_above_hull_meV_per_atom": 0, "magnetic_order": "none"}, "notes_on_the_results": {"notes": ["Charges from +1 to −1 were calculated, in a supercell of 56 atoms whose images lie 11.1 Å apart. There, at one mean-value k-point, away from Γ, VASP relaxed ten defect structures with PBEsol, and then, with r²SCAN, the best at each charge that the defect held. A relaxation stops, often at its first step in the second functional, once it is predicted to gain under 4 meV more in the first or 8 meV in the second, and that gain is counted. One that runs out of steps may have up to 50 meV left. The size correction (after Kumagai and Oba) uses a static permittivity of 14.4 to 16.2 by axis. Of two sites it is on the one that is lowest at a charge of +1, by 0.05 eV in PBEsol. Its other charges were started only there, and on another site its levels may differ.", "Aligned by the mean electrostatic potential, HSE06's valence-band top lies 0.36 eV below r²SCAN's, and its conduction-band bottom 0.22 eV above r²SCAN's, whose gap is 1.50 eV with the supercell's settings. These values leave out spin–orbit coupling, which narrows the ground state's gap by 0.04 eV. Unless it is said below, a deep level stays put while those edges move, so its depth changes by that edge's shift.", "The charges' crossing (+1/−1) lies 1.74 eV above the valence-band top.", "At a charge of +1, it has 3 Pb at 2.34 to 2.53 Å, where O had 3 Pb at 2.21 to 2.33 Å. At a charge of −1, it has 3 Pb at 2.31 to 2.73 Å and 2 O at 2.74 to 2.79 Å, where O had 4 Pb at 2.21 to 2.79 Å and 1 O at 2.91 Å (of which 1 Pb is now 2.83 Å away), and lies 0.9 Å off the site. At a charge of 0 the defect has the localised electron. 29% of its orbital is on one Pb, with 55% in all on five O nearby. The Pb's 5 bonds to O, of 2.13 to 2.19 Å, lengthen by between 0.10 and 0.17 Å, its bond to F, of 2.35 Å, lengthens by 0.21 Å, and its bond to Pb, of 3.26 Å, lengthens by 0.04 Å.", "By these energies the crystal can't form from O₂ at 1000 K and 1 bar (−1.10 eV for O), so the growth that needs the least of that gas is taken, whether or not it is the best.", "The following capture's numbers are only for information, and aren't settled, since the energy of one of its two charges isn't. At a charge of 0 the defect can capture a hole from the valence-band top, which frees 1.66 eV. The atoms then move, by 4.0 amu^½ Å in mass-weighted distance, and give 1.05 eV to phonons, so the emission peaks at 0.60 eV. Of that relaxation, 0.23 eV is the correction for the cell's size, mostly for the ions' polarisation beyond it. The motion and its forces are only those within the cell. By the forces that set off that motion, the phonons' mean energy is 48 meV, and so the Huang–Rhys factor is 22. That makes the band 0.53 eV wide at half its height in the cold, and 0.62 eV at 300 K. The two states' parabolas cross 0.09 eV up, which is the classical barrier to capture without light. Any error in HSE06's gap passes into these energies.", "At a charge of 0 the electron is loosely trapped. In our tests such ones came out up to 1.1 eV deeper than in HSE06, so that charge's energy and levels aren't settled. That charge may be the lowest in mid-gap, so the energy there isn't settled.", "These numbers aren't settled, and are only for information. The charges that came out stable are +1, 0 and −1. With the Fermi level at the valence-band top, the formation energy came out at 1.00 eV at a charge of 0. A localised carrier's energy is from an orbital of the distorted cell without it, and moves with its band edge from r²SCAN to HSE06. Counted from the valence-band top, the runs put the level (+1/0) at 1.66 eV and the level (0/−1) at 1.82 eV. In mid-gap the formation energy came out at 0.39 eV.", "With the Fermi level less than 0.65 eV above the valence-band top its energy is below zero, so it would form until it had pushed the Fermi level back."]}, "run_times": {"this_property": ["Our DFT code, r²SCAN single point (28 atoms, 16 k-points): 15 s on 4 vCPUs (Intel Xeon 6975P-C).", "Our DFT code, HSE06 single point (28 atoms, 16 k-points): 82 s on 16 vCPUs (AMD EPYC).", "Our DFT code, r²SCAN single point with band energies (28 atoms, 54 k-points, bands at 4 k-points): 45 s on 4 vCPUs (Intel Xeon Platinum 8375C).", "Our DFT code, r²SCAN DFPT Γ-point phonons, permittivity and Born charges with their ground state (28 atoms, 36 k-points, further k-points of its own for the field's response): 6.3 min on 4 vCPUs (Intel Xeon 6975P-C).", "pydefect, finite-size charge corrections, 16 runs: 2 to 3 s each on 4 vCPUs, summing to 37 s.", "Its runs, timed or not, include those on the perfect crystal, and any on an element, but not those behind its hull of competing phases."]}}